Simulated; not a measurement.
{"material": "AuCu on Ge(001)", "family": "metallic compounds on silicon and germanium", "design": {"semiconductor": "Ge", "face": "(001)", "contact": "AuCu"}, "name": "AuCu on Ge(001)", "semiconductor": "Ge", "semiconductor_face": "(001)", "contact": "AuCu", "contact_structure": "relaxed from COD 9004223", "contact_space_group": "P4/mmm", "spin": "none, so any magnetic order is left out", "terminating_element": null, "segregated_element": null, "method": "Periodic cells of alternating semiconductor and contact, each with two interfaces and its own orientation of the contact, which takes the strain. The learned potential PET-MAD chose each cell's endings and arrangement. Our DFT code then relaxed all but the semiconductor's middle in r²SCAN (PAW, 480 eV). A barrier joins r²SCAN's Fermi level to the bulk's HSE06 band edges through the electrostatic potential in that middle, with spin–orbit coupling in the valence edge. It and the interface energy are means of the cell's two interfaces. The interface energy is against the bulk semiconductor and the strained contact, whose strain energy is the learned potential's, at the chemical potentials given, which are in the middle of any range that is left free, and against the pure element for any added atoms. That with no reservoir has each cell at the potentials that favour it least, of those that the two crystals allow. A relaxation has settled once its forces are under 0.12 eV/Å and the next step promises under 0.03 eV, or once they are under 0.35 eV/Å and two steps have gained under 0.03 eV.", "check_against_measurements": {"summary": "This method failed its comparison with measurements on such contacts. Against published barriers of 12 compound contacts on Si and Ge, half of them sputtered nitrides and most with one reading, it was 0.30 eV off (root mean square). The difference between two contacts was 0.36 eV off, which is worse than the 0.26 eV of predicting none, and had the right sign in only 7 of 18 pairs that differ by 0.2 eV or more. Three of the nitrides, including the worst miss, had an amorphous layer at the interface, which the calculation lacks, but it fails without them too. SiGe and interface energies are unchecked. So these values are this method's, and aren't known to be a real contact's.", "properties": {}}, "known_limit": "In the comparison with measurements, six of the seven contacts on Ge whose electron barriers were calculated under 0.35 eV measure 0.49 to 0.60 eV. So a low calculated electron barrier on Ge, or a high one for holes, is probably not a real contact's.", "notes": ["every interface is clean and at 0 K; the search lets the outer 3 to 4 Å of each crystal mix, which for a reactive metal can take up most or all of the contact, as that may be only 11 Å thick", "the search is short and can miss the lowest arrangement, and the barriers have no image lowering or band bending", "the k-mesh is shifted to leave out the zone's centre, so states at a band's very edge aren't sampled; a negative barrier means that the Fermi level lies in the band, and its size is rough", "VASP supplied the band edges' small steps from the k-mesh to the true extrema, and the spin–orbit shift"], "caution": "Some of these results are doubtful; see the notes after them.", "electron_barrier_eV": 0.63, "hole_barrier_eV": 0.03, "hse06_band_gap_eV": 0.65, "interface_energy_J_per_m2": 0.71, "interface_energy_with_no_reservoir_J_per_m2": 0.76, "values_are": "means over the cells", "cells_without_a_result": 0, "barrier_standard_error_eV": 0.07, "barrier_standard_error_is": "from the 0.14 eV by which such a contact's cells usually scatter", "chemical_potentials_against_the_elements_eV": {"Ge": 0.0, "Au": -0.06, "Cu": -0.06}, "cells": [{"contact_face": "(001)", "contact_strains_percent": [-1.7, -1.7], "area_angstrom2": 64.4, "formula": "Au40Cu32Ge60", "electron_barrier_eV": 0.52, "hole_barrier_eV": 0.14, "interface_energy_J_per_m2": 0.62, "k_mesh": [4, 4, 1], "largest_force_eV_per_angstrom": 0.019, "relaxation_settled": true, "thickest_mixed_layer_angstrom": 0.0, "contact_atoms": 72, "contact_atoms_over_3.6_angstrom_from_the_semiconductors": 56, "structure_from_the_learned_potential": {"lattice_angstrom": [[8.027, 0.0, 0.0], [0.0, 8.027, 0.0], [-4.013, -4.007, 38.365]], "species": ["Cu", "Cu", "Cu", "Cu", "Cu", "Cu", "Cu", "Cu", "Au", "Au", "Au", "Au", "Au", "Au", "Au", "Au", "Ge", "Ge", "Ge", "Ge", "Ge", "Ge", "Ge", "Ge", "Ge", "Ge", "Ge", "Ge", "Ge", "Ge", "Ge", "Ge", "Ge", "Ge", "Ge", "Ge", "Ge", "Ge", "Ge", "Ge", "Ge", "Ge", "Ge", "Ge", "Ge", "Ge", "Ge", "Ge", "Ge", "Ge", "Ge", "Ge", "Ge", "Ge", "Ge", "Ge", "Ge", "Ge", "Ge", "Ge", "Ge", "Ge", "Ge", "Ge", "Ge", "Ge", "Ge", "Ge", "Ge", "Ge", "Ge", "Ge", "Ge", "Ge", "Ge", "Ge", "Au", "Au", "Au", "Au", "Au", "Au", "Au", "Au", "Cu", "Cu", "Cu", "Cu", "Cu", "Cu", "Cu", "Cu", "Au", "Au", "Au", "Au", "Au", "Au", "Au", "Au", "Cu", "Cu", "Cu", "Cu", "Cu", "Cu", "Cu", "Cu", "Au", "Au", "Au", "Au", "Au", "Au", "Au", "Au", "Cu", "Cu", "Cu", "Cu", "Cu", "Cu", "Cu", "Cu", "Au", "Au", "Au", "Au", "Au", "Au", "Au", "Au"], "cartesian_positions_angstrom": [[4.02, 8.021, -13.758], [8.033, 8.021, -13.758], [4.02, 4.008, -13.758], [8.033, 4.008, -13.758], [2.01, 2.0, -13.741], [6.024, 6.013, -13.741], [6.024, 2.0, -13.741], [2.01, 6.013, -13.741], [2.013, 8.02, -12.105], [6.026, 8.02, -12.105], [6.026, 4.007, -12.105], [2.013, 4.007, -12.105], [8.03, 6.014, -11.654], [4.017, 6.014, -11.654], [4.017, 2.001, -11.654], [8.03, 2.001, -11.654], [6.026, 6.022, -10.026], [2.012, 6.022, -10.026], [2.012, 2.008, -10.026], [6.026, 2.008, -10.026], [6.028, 4.016, -8.551], [6.028, 8.029, -8.551], [2.014, 4.016, -8.551], [2.015, 8.029, -8.551], [4.02, 8.03, -7.115], [8.034, 4.017, -7.115], [4.02, 4.017, -7.116], [8.034, 8.03, -7.115], [4.014, 6.024, -5.683], [4.014, 2.01, -5.683], [0.001, 6.023, -5.683], [0.001, 2.01, -5.683], [6.02, 2.007, -4.257], [6.02, 6.02, -4.257], [2.007, 2.007, -4.257], [2.007, 6.02, -4.257], [6.02, 4.013, -2.838], [6.02, 8.027, -2.838], [2.007, 4.013, -2.838], [2.007, 8.027, -2.838], [0.0, 0.0, -1.419], [0.0, 4.013, -1.419], [4.013, 0.0, -1.419], [4.013, 4.013, -1.419], [0.0, 2.007, 0.0], [0.0, 6.02, 0.0], [4.013, 2.007, 0.0], [4.013, 6.02, 0.0], [2.007, 6.02, 1.419], [2.007, 2.007, 1.419], [6.02, 6.02, 1.419], [6.02, 2.007, 1.419], [2.007, 8.027, 2.838], [2.007, 4.013, 2.838], [6.02, 8.027, 2.838], [6.02, 4.013, 2.838], [4.013, 4.013, 4.257], [4.013, 0.0, 4.257], [8.027, 4.013, 4.257], [8.027, 0.0, 4.257], [4.008, 6.019, 5.683], [4.008, 2.006, 5.683], [8.022, 6.019, 5.683], [8.022, 2.006, 5.683], [6.014, 2.002, 7.117], [2.0, 2.003, 7.117], [6.014, 6.016, 7.117], [2.0, 6.016, 7.118], [6.016, 4.008, 8.552], [6.016, 8.021, 8.553], [2.003, 8.022, 8.552], [2.003, 4.008, 8.552], [8.022, 4.012, 10.024], [4.009, 4.012, 10.024], [4.008, 8.025, 10.024], [-0.004, 8.025, 10.024], [0.003, 6.018, 11.649], [4.016, 6.018, 11.649], [0.003, 2.004, 11.649], [4.016, 2.005, 11.649], [6.023, 8.024, 12.102], [2.01, 4.011, 12.102], [6.023, 4.011, 12.104], [2.01, 8.025, 12.104], [0.004, 4.011, 13.737], [4.017, 8.024, 13.737], [0.002, -0.002, 13.737], [4.015, 4.011, 13.737], [6.02, 2.003, 13.757], [6.02, 6.019, 13.757], [2.006, 6.016, 13.757], [2.006, 2.005, 13.757], [6.023, -0.002, 15.562], [4.016, 6.018, 15.558], [6.023, 4.012, 15.558], [4.016, 2.005, 15.557], [2.01, -0.002, 15.558], [0.002, 6.018, 15.558], [2.01, 4.012, 15.561], [0.003, 2.005, 15.558], [4.016, -0.001, 17.371], [2.009, 6.02, 17.372], [4.018, 4.012, 17.371], [2.01, 2.005, 17.372], [0.004, -0.001, 17.371], [6.022, 6.018, 17.372], [0.003, 4.012, 17.371], [6.022, 2.007, 17.372], [6.025, -0.0, 19.18], [4.018, 6.019, 19.181], [6.025, 4.013, 19.182], [4.018, 2.006, 19.181], [2.011, -0.0, 19.182], [0.005, 6.02, 19.181], [2.011, 4.013, 19.18], [0.005, 2.006, 19.181], [4.018, 0.0, 20.989], [2.011, 6.02, 20.991], [4.018, 4.013, 20.989], [2.011, 2.007, 20.991], [0.004, 0.0, 20.989], [6.025, 6.02, 20.991], [0.005, 4.013, 20.989], [6.025, 2.006, 20.991], [6.026, 0.0, 22.802], [4.019, 6.021, 22.804], [6.026, 4.014, 22.802], [4.019, 2.007, 22.804], [2.013, 0.0, 22.802], [0.006, 6.021, 22.804], [2.013, 4.014, 22.802], [0.006, 2.008, 22.804]]}, "structure_relaxed_in_r2scan": {"lattice_angstrom": [[8.027, 0.0, 0.0], [0.0, 8.027, 0.0], [-4.013, -4.01, 38.331]], "species": ["Cu", "Cu", "Cu", "Cu", "Cu", "Cu", "Cu", "Cu", "Au", "Au", "Au", "Au", "Au", "Au", "Au", "Au", "Ge", "Ge", "Ge", "Ge", "Ge", "Ge", "Ge", "Ge", "Ge", "Ge", "Ge", "Ge", "Ge", "Ge", "Ge", "Ge", "Ge", "Ge", "Ge", "Ge", "Ge", "Ge", "Ge", "Ge", "Ge", "Ge", "Ge", "Ge", "Ge", "Ge", "Ge", "Ge", "Ge", "Ge", "Ge", "Ge", "Ge", "Ge", "Ge", "Ge", "Ge", "Ge", "Ge", "Ge", "Ge", "Ge", "Ge", "Ge", "Ge", "Ge", "Ge", "Ge", "Ge", "Ge", "Ge", "Ge", "Ge", "Ge", "Ge", "Ge", "Au", "Au", "Au", "Au", "Au", "Au", "Au", "Au", "Cu", "Cu", "Cu", "Cu", "Cu", "Cu", "Cu", "Cu", "Au", "Au", "Au", "Au", "Au", "Au", "Au", "Au", "Cu", "Cu", "Cu", "Cu", "Cu", "Cu", "Cu", "Cu", "Au", "Au", "Au", "Au", "Au", "Au", "Au", "Au", "Cu", "Cu", "Cu", "Cu", "Cu", "Cu", "Cu", "Cu", "Au", "Au", "Au", "Au", "Au", "Au", "Au", "Au"], "cartesian_positions_angstrom": [[4.018, 8.024, -13.78], [8.031, 8.024, -13.78], [4.018, 4.01, -13.78], [8.031, 4.01, -13.78], [2.01, 2.002, -13.749], [6.023, 6.015, -13.749], [6.023, 2.002, -13.749], [2.01, 6.016, -13.749], [2.011, 8.023, -12.11], [6.024, 8.023, -12.11], [6.024, 4.009, -12.11], [2.011, 4.009, -12.11], [8.031, 6.016, -11.63], [4.017, 6.016, -11.63], [4.017, 2.002, -11.63], [8.031, 2.002, -11.63], [6.024, 6.02, -10.02], [2.011, 6.02, -10.02], [2.011, 2.006, -10.02], [6.024, 2.006, -10.02], [6.02, 4.013, -8.543], [6.02, 8.026, -8.543], [2.006, 4.013, -8.543], [2.006, 8.026, -8.543], [4.013, 8.026, -7.113], [8.027, 4.013, -7.113], [4.013, 4.013, -7.113], [8.027, 8.026, -7.113], [4.013, 6.02, -5.683], [4.013, 2.006, -5.683], [-0.0, 6.02, -5.683], [-0.0, 2.006, -5.683], [6.02, 2.007, -4.257], [6.02, 6.02, -4.257], [2.007, 2.007, -4.257], [2.007, 6.02, -4.257], [6.02, 4.013, -2.838], [6.02, 8.027, -2.838], [2.007, 4.013, -2.838], [2.007, 8.027, -2.838], [0.0, 0.0, -1.419], [0.0, 4.013, -1.419], [4.013, 0.0, -1.419], [4.013, 4.013, -1.419], [0.0, 2.007, 0.0], [0.0, 6.02, 0.0], [4.013, 2.007, 0.0], [4.013, 6.02, 0.0], [2.007, 6.02, 1.419], [2.007, 2.007, 1.419], [6.02, 6.02, 1.419], [6.02, 2.007, 1.419], [2.007, 8.027, 2.838], [2.007, 4.013, 2.838], [6.02, 8.027, 2.838], [6.02, 4.013, 2.838], [4.013, 4.013, 4.257], [4.013, 0.0, 4.257], [8.027, 4.013, 4.257], [8.027, 0.0, 4.257], [4.013, 6.02, 5.685], [4.013, 2.007, 5.685], [8.027, 6.02, 5.685], [8.027, 2.007, 5.685], [6.02, 2.007, 7.116], [2.007, 2.007, 7.117], [6.02, 6.021, 7.116], [2.007, 6.021, 7.117], [6.019, 4.014, 8.547], [6.019, 8.028, 8.547], [2.006, 8.028, 8.548], [2.006, 4.014, 8.547], [8.026, 4.012, 10.025], [4.013, 4.012, 10.025], [4.013, 8.025, 10.025], [-0.0, 8.025, 10.025], [0.004, 6.018, 11.636], [4.017, 6.018, 11.636], [0.003, 2.005, 11.636], [4.017, 2.005, 11.636], [6.023, 8.025, 12.12], [2.01, 4.012, 12.12], [6.023, 4.012, 12.122], [2.01, 8.025, 12.122], [0.005, 4.012, 13.76], [4.018, 8.025, 13.76], [0.003, -0.001, 13.76], [4.016, 4.012, 13.76], [6.022, 2.004, 13.791], [6.022, 6.019, 13.791], [2.008, 6.017, 13.791], [2.008, 2.006, 13.791], [6.023, -0.001, 15.575], [4.016, 6.019, 15.566], [6.023, 4.012, 15.572], [4.016, 2.006, 15.566], [2.01, -0.001, 15.572], [0.003, 6.019, 15.566], [2.01, 4.012, 15.575], [0.003, 2.006, 15.566], [4.016, -0.001, 17.359], [2.01, 6.02, 17.376], [4.018, 4.012, 17.359], [2.01, 2.005, 17.376], [0.005, -0.001, 17.359], [6.023, 6.018, 17.376], [0.003, 4.013, 17.359], [6.023, 2.006, 17.376], [6.024, -0.001, 19.173], [4.017, 6.019, 19.174], [6.024, 4.013, 19.175], [4.017, 2.006, 19.174], [2.011, -0.001, 19.175], [0.004, 6.019, 19.174], [2.011, 4.013, 19.173], [0.004, 2.006, 19.174], [4.019, -0.0, 20.971], [2.011, 6.019, 20.988], [4.018, 4.013, 20.971], [2.011, 2.006, 20.988], [0.004, -0.0, 20.971], [6.024, 6.019, 20.988], [0.005, 4.013, 20.971], [6.024, 2.005, 20.988], [6.025, -0.001, 22.772], [4.018, 6.02, 22.779], [6.025, 4.012, 22.772], [4.018, 2.006, 22.779], [2.011, -0.001, 22.772], [0.004, 6.02, 22.779], [2.011, 4.012, 22.772], [0.004, 2.006, 22.779]]}}, {"contact_face": "(111)", "contact_strains_percent": [-0.7, -1.7], "area_angstrom2": 64.4, "formula": "Au32Cu28Ge72", "electron_barrier_eV": 0.63, "hole_barrier_eV": 0.02, "interface_energy_J_per_m2": 0.65, "k_mesh": [4, 4, 1], "largest_force_eV_per_angstrom": 0.018, "relaxation_settled": true, "thickest_mixed_layer_angstrom": 0.0, "contact_atoms": 60, "contact_atoms_over_3.6_angstrom_from_the_semiconductors": 36, "structure_from_the_learned_potential": {"lattice_angstrom": [[8.027, 0.0, 0.0], [0.0, 8.027, 0.0], [-0.988, -0.019, 39.616]], "species": ["Cu", "Cu", "Cu", "Cu", "Au", "Au", "Au", "Au", "Cu", "Cu", "Cu", "Cu", "Au", "Au", "Au", "Au", "Ge", "Ge", "Ge", "Ge", "Ge", "Ge", "Ge", "Ge", "Ge", "Ge", "Ge", "Ge", "Ge", "Ge", "Ge", "Ge", "Ge", "Ge", "Ge", "Ge", "Ge", "Ge", "Ge", "Ge", "Ge", "Ge", "Ge", "Ge", "Ge", "Ge", "Ge", "Ge", "Ge", "Ge", "Ge", "Ge", "Ge", "Ge", "Ge", "Ge", "Ge", "Ge", "Ge", "Ge", "Ge", "Ge", "Ge", "Ge", "Ge", "Ge", "Ge", "Ge", "Ge", "Ge", "Ge", "Ge", "Ge", "Ge", "Ge", "Ge", "Ge", "Ge", "Ge", "Ge", "Ge", "Ge", "Ge", "Ge", "Ge", "Ge", "Ge", "Ge", "Au", "Au", "Au", "Au", "Cu", "Cu", "Cu", "Cu", "Au", "Au", "Au", "Au", "Cu", "Cu", "Cu", "Cu", "Au", "Au", "Au", "Au", "Cu", "Cu", "Cu", "Cu", "Au", "Au", "Au", "Au", "Cu", "Cu", "Cu", "Cu", "Au", "Au", "Au", "Au", "Cu", "Cu", "Cu", "Cu", "Au", "Au", "Au", "Au"], "cartesian_positions_angstrom": [[2.548, 3.026, -16.918], [6.56, 1.02, -16.917], [2.547, 7.041, -16.918], [6.561, 5.034, -16.917], [1.05, 5.088, -16.055], [5.062, 2.972, -16.051], [5.061, 6.986, -16.051], [1.049, 1.075, -16.053], [7.572, 2.994, -15.185], [3.558, 5.068, -15.182], [3.558, 1.055, -15.183], [7.572, 7.006, -15.185], [2.065, 7.167, -14.222], [6.08, 0.896, -14.221], [2.064, 3.154, -14.222], [6.08, 4.91, -14.221], [4.029, 0.112, -12.864], [8.039, 7.923, -12.862], [4.029, 4.125, -12.864], [8.038, 3.91, -12.862], [4.021, 6.111, -11.408], [8.032, 5.938, -11.406], [4.021, 2.097, -11.41], [8.032, 1.925, -11.408], [2.011, 6.066, -9.964], [6.022, 1.976, -9.969], [2.011, 2.052, -9.97], [6.022, 5.989, -9.963], [2.014, 4.051, -8.536], [6.029, 3.984, -8.535], [6.028, 8.003, -8.535], [2.014, 0.044, -8.535], [4.02, 8.017, -7.109], [4.02, 4.009, -7.109], [8.033, 4.031, -7.107], [8.033, 0.012, -7.108], [4.014, 6.014, -5.68], [4.014, 2.0, -5.684], [0.002, 6.033, -5.68], [0.002, 2.019, -5.684], [6.02, 2.007, -4.257], [6.02, 6.02, -4.257], [2.007, 2.007, -4.257], [2.007, 6.02, -4.257], [6.02, 4.013, -2.838], [6.02, 8.027, -2.838], [2.007, 4.013, -2.838], [2.007, 8.027, -2.838], [0.0, 0.0, -1.419], [0.0, 4.013, -1.419], [4.013, 0.0, -1.419], [4.013, 4.013, -1.419], [0.0, 2.007, 0.0], [0.0, 6.02, 0.0], [4.013, 2.007, 0.0], [4.013, 6.02, 0.0], [2.007, 6.02, 1.419], [2.007, 2.007, 1.419], [6.02, 6.02, 1.419], [6.02, 2.007, 1.419], [2.007, 8.027, 2.838], [2.007, 4.013, 2.838], [6.02, 8.027, 2.838], [6.02, 4.013, 2.838], [4.013, 4.013, 4.257], [4.013, 0.0, 4.257], [8.027, 4.013, 4.257], [8.027, 0.0, 4.257], [4.01, 6.022, 5.684], [4.01, 2.009, 5.684], [8.024, 6.018, 5.684], [8.024, 2.004, 5.684], [6.016, 5.981, 7.111], [6.016, 1.968, 7.111], [2.003, 6.052, 7.113], [2.002, 2.039, 7.113], [6.022, 7.982, 8.54], [6.022, 3.969, 8.54], [2.009, 0.036, 8.544], [2.009, 4.05, 8.544], [8.025, 0.059, 9.982], [4.015, 7.947, 9.983], [4.014, 3.934, 9.982], [-0.002, 4.072, 9.983], [3.999, 1.906, 11.436], [8.01, 2.086, 11.436], [3.998, 5.92, 11.437], [8.009, 6.1, 11.437], [5.962, 2.889, 12.794], [1.951, 1.125, 12.796], [5.96, 6.902, 12.796], [1.95, 5.139, 12.797], [0.459, 7.056, 13.752], [0.458, 3.04, 13.752], [4.472, 0.967, 13.755], [4.473, 4.978, 13.755], [6.985, 4.96, 14.619], [6.983, 0.947, 14.621], [2.971, 7.074, 14.622], [2.969, 3.061, 14.624], [1.471, 1.0, 15.491], [5.484, 3.008, 15.49], [1.471, 5.015, 15.492], [5.485, 7.02, 15.492], [3.988, 1.023, 16.42], [-0.026, 2.984, 16.418], [3.988, 5.036, 16.42], [-0.026, 6.997, 16.419], [6.508, 5.009, 17.304], [2.495, 7.026, 17.306], [6.508, 0.996, 17.305], [2.495, 3.012, 17.307], [5.018, 3.01, 18.195], [1.004, 5.011, 18.195], [5.018, 7.023, 18.196], [1.005, 0.997, 18.195], [7.535, 7.021, 19.093], [3.522, 1.001, 19.093], [7.535, 3.007, 19.093], [3.522, 5.014, 19.094], [6.039, 5.016, 19.99], [2.026, 7.018, 19.991], [6.038, 1.003, 19.99], [2.026, 3.004, 19.991], [0.535, 1.006, 20.882], [4.548, 3.003, 20.882], [0.535, 5.02, 20.881], [4.549, 7.015, 20.883], [7.07, 7.044, 21.765], [3.057, 0.978, 21.766], [7.069, 3.031, 21.765], [3.056, 4.991, 21.767]]}, "structure_relaxed_in_r2scan": {"lattice_angstrom": [[8.027, 0.0, 0.0], [0.0, 8.027, 0.0], [-0.976, -0.015, 39.655]], "species": ["Cu", "Cu", "Cu", "Cu", "Au", "Au", "Au", "Au", "Cu", "Cu", "Cu", "Cu", "Au", "Au", "Au", "Au", "Ge", "Ge", "Ge", "Ge", "Ge", "Ge", "Ge", "Ge", "Ge", "Ge", "Ge", "Ge", "Ge", "Ge", "Ge", "Ge", "Ge", "Ge", "Ge", "Ge", "Ge", "Ge", "Ge", "Ge", "Ge", "Ge", "Ge", "Ge", "Ge", "Ge", "Ge", "Ge", "Ge", "Ge", "Ge", "Ge", "Ge", "Ge", "Ge", "Ge", "Ge", "Ge", "Ge", "Ge", "Ge", "Ge", "Ge", "Ge", "Ge", "Ge", "Ge", "Ge", "Ge", "Ge", "Ge", "Ge", "Ge", "Ge", "Ge", "Ge", "Ge", "Ge", "Ge", "Ge", "Ge", "Ge", "Ge", "Ge", "Ge", "Ge", "Ge", "Ge", "Au", "Au", "Au", "Au", "Cu", "Cu", "Cu", "Cu", "Au", "Au", "Au", "Au", "Cu", "Cu", "Cu", "Cu", "Au", "Au", "Au", "Au", "Cu", "Cu", "Cu", "Cu", "Au", "Au", "Au", "Au", "Cu", "Cu", "Cu", "Cu", "Au", "Au", "Au", "Au", "Cu", "Cu", "Cu", "Cu", "Au", "Au", "Au", "Au"], "cartesian_positions_angstrom": [[2.546, 3.025, -16.944], [6.559, 1.014, -16.944], [2.546, 7.039, -16.944], [6.559, 5.027, -16.943], [1.047, 5.09, -16.084], [5.06, 2.961, -16.082], [5.059, 6.974, -16.082], [1.046, 1.077, -16.083], [7.567, 2.981, -15.217], [3.553, 5.069, -15.216], [3.553, 1.056, -15.217], [7.567, 6.993, -15.216], [2.049, 7.192, -14.241], [6.062, 0.856, -14.24], [2.049, 3.178, -14.24], [6.062, 4.869, -14.24], [4.01, 0.109, -12.854], [8.022, 7.93, -12.854], [4.01, 4.122, -12.854], [8.022, 3.916, -12.854], [4.022, 6.106, -11.396], [8.034, 5.944, -11.397], [4.021, 2.093, -11.395], [8.034, 1.931, -11.396], [2.012, 6.056, -9.961], [6.026, 1.978, -9.958], [2.012, 2.043, -9.959], [6.026, 5.992, -9.96], [2.012, 4.043, -8.532], [6.024, 3.992, -8.531], [6.025, 8.004, -8.531], [2.012, 0.028, -8.532], [4.017, 8.019, -7.107], [4.017, 4.004, -7.107], [8.03, 4.026, -7.108], [8.03, 0.015, -7.108], [4.014, 6.014, -5.683], [4.014, 2.0, -5.681], [0.001, 6.031, -5.683], [0.001, 2.018, -5.681], [6.02, 2.007, -4.257], [6.02, 6.02, -4.257], [2.007, 2.007, -4.257], [2.007, 6.02, -4.257], [6.02, 4.013, -2.838], [6.02, 8.027, -2.838], [2.007, 4.013, -2.838], [2.007, 8.027, -2.838], [0.0, 0.0, -1.419], [0.0, 4.013, -1.419], [4.013, 0.0, -1.419], [4.013, 4.013, -1.419], [0.0, 2.007, 0.0], [0.0, 6.02, 0.0], [4.013, 2.007, 0.0], [4.013, 6.02, 0.0], [2.007, 6.02, 1.419], [2.007, 2.007, 1.419], [6.02, 6.02, 1.419], [6.02, 2.007, 1.419], [2.007, 8.027, 2.838], [2.007, 4.013, 2.838], [6.02, 8.027, 2.838], [6.02, 4.013, 2.838], [4.013, 4.013, 4.257], [4.013, 0.0, 4.257], [8.027, 4.013, 4.257], [8.027, 0.0, 4.257], [4.01, 6.023, 5.682], [4.01, 2.01, 5.682], [8.024, 6.016, 5.682], [8.024, 2.003, 5.682], [6.016, 5.993, 7.103], [6.016, 1.98, 7.103], [2.002, 6.044, 7.103], [2.002, 2.031, 7.104], [6.013, 7.993, 8.53], [6.013, 3.98, 8.53], [2.0, 0.031, 8.53], [2.0, 4.044, 8.53], [8.017, 0.077, 9.965], [4.003, 7.946, 9.965], [4.003, 3.933, 9.965], [-0.01, 4.091, 9.965], [4.015, 1.905, 11.421], [8.029, 2.105, 11.421], [4.014, 5.918, 11.422], [8.028, 6.118, 11.421], [5.976, 2.851, 12.806], [1.963, 1.157, 12.805], [5.975, 6.864, 12.806], [1.962, 5.17, 12.806], [0.459, 7.063, 13.779], [0.459, 3.048, 13.779], [4.472, 0.961, 13.78], [4.472, 4.973, 13.78], [6.98, 4.953, 14.644], [6.978, 0.94, 14.644], [2.966, 7.082, 14.644], [2.965, 3.069, 14.644], [1.465, 1.003, 15.506], [5.478, 3.007, 15.506], [1.465, 5.017, 15.506], [5.479, 7.019, 15.507], [3.993, 1.022, 16.432], [-0.021, 2.988, 16.432], [3.992, 5.035, 16.433], [-0.021, 7.001, 16.433], [6.523, 5.013, 17.319], [2.509, 7.023, 17.319], [6.523, 1.0, 17.319], [2.51, 3.01, 17.32], [5.03, 3.02, 18.209], [1.016, 5.003, 18.209], [5.03, 7.033, 18.209], [1.016, 0.99, 18.209], [7.535, 7.022, 19.106], [3.522, 1.002, 19.106], [7.535, 3.008, 19.106], [3.522, 5.015, 19.107], [6.028, 5.026, 20.004], [2.015, 7.01, 20.004], [6.028, 1.013, 20.004], [2.014, 2.997, 20.005], [0.522, 1.003, 20.893], [4.536, 3.007, 20.894], [0.522, 5.016, 20.893], [4.536, 7.02, 20.894], [7.067, 7.042, 21.781], [3.054, 0.981, 21.781], [7.067, 3.028, 21.781], [3.054, 4.995, 21.782]]}}, {"contact_face": "(001)", "contact_strains_percent": [-1.7, -1.7], "area_angstrom2": 80.5, "formula": "Au50Cu40Ge75", "electron_barrier_eV": 0.66, "hole_barrier_eV": -0.0, "interface_energy_J_per_m2": 0.81, "k_mesh": [4, 4, 1], "largest_force_eV_per_angstrom": 0.028, "relaxation_settled": true, "thickest_mixed_layer_angstrom": 0.0, "contact_atoms": 90, "contact_atoms_over_3.6_angstrom_from_the_semiconductors": 70, "structure_from_the_learned_potential": {"lattice_angstrom": [[4.013, 8.027, 0.0], [-8.027, 4.013, 0.0], [-0.857, 2.131, 38.569]], "species": ["Cu", "Cu", "Cu", "Cu", "Cu", "Cu", "Cu", "Cu", "Cu", "Cu", "Au", "Au", "Au", "Au", "Au", "Au", "Au", "Au", "Au", "Au", "Ge", "Ge", "Ge", "Ge", "Ge", "Ge", "Ge", "Ge", "Ge", "Ge", "Ge", "Ge", "Ge", "Ge", "Ge", "Ge", "Ge", "Ge", "Ge", "Ge", "Ge", "Ge", "Ge", "Ge", "Ge", "Ge", "Ge", "Ge", "Ge", "Ge", "Ge", "Ge", "Ge", "Ge", "Ge", "Ge", "Ge", "Ge", "Ge", "Ge", "Ge", "Ge", "Ge", "Ge", "Ge", "Ge", "Ge", "Ge", "Ge", "Ge", "Ge", "Ge", "Ge", "Ge", "Ge", "Ge", "Ge", "Ge", "Ge", "Ge", "Ge", "Ge", "Ge", "Ge", "Ge", "Ge", "Ge", "Ge", "Ge", "Ge", "Ge", "Ge", "Ge", "Ge", "Ge", "Au", "Au", "Au", "Au", "Au", "Au", "Au", "Au", "Au", "Au", "Cu", "Cu", "Cu", "Cu", "Cu", "Cu", "Cu", "Cu", "Cu", "Cu", "Au", "Au", "Au", "Au", "Au", "Au", "Au", "Au", "Au", "Au", "Cu", "Cu", "Cu", "Cu", "Cu", "Cu", "Cu", "Cu", "Cu", "Cu", "Au", "Au", "Au", "Au", "Au", "Au", "Au", "Au", "Au", "Au", "Cu", "Cu", "Cu", "Cu", "Cu", "Cu", "Cu", "Cu", "Cu", "Cu", "Au", "Au", "Au", "Au", "Au", "Au", "Au", "Au", "Au", "Au"], "cartesian_positions_angstrom": [[1.435, 6.218, -13.889], [-7.485, 4.664, -13.87], [1.016, 3.422, -13.853], [-1.455, 6.669, -13.853], [-3.849, 9.803, -13.868], [-0.951, 9.482, -13.841], [-4.15, 7.081, -13.822], [-4.465, 4.185, -13.769], [-2.202, 1.104, -13.816], [-1.883, 3.75, -13.759], [-2.271, 11.103, -12.211], [0.2, 7.86, -12.177], [-0.192, 5.014, -12.163], [-5.713, 5.85, -12.109], [2.972, 7.411, -12.068], [-0.546, 2.2, -12.027], [-5.395, 8.649, -11.994], [-2.976, 5.465, -11.934], [-2.617, 8.294, -11.996], [-3.421, 2.582, -11.627], [-1.428, 10.052, -10.069], [1.384, 6.022, -10.022], [-1.378, 5.959, -9.932], [-6.838, 6.024, -9.867], [-1.667, 2.061, -9.747], [-1.892, 8.041, -8.663], [-6.081, 3.984, -8.636], [1.889, 4.028, -8.586], [1.984, 7.975, -8.537], [-1.92, 4.085, -8.402], [-4.003, 8.021, -7.28], [-4.057, 4.088, -7.174], [-4.016, 11.933, -7.12], [0.002, 8.082, -7.075], [0.041, 4.021, -6.96], [-0.004, 10.11, -5.694], [-4.016, 6.069, -5.726], [-4.012, 9.953, -5.703], [0.003, 1.936, -5.672], [0.004, 6.069, -5.639], [2.007, 6.02, -4.257], [-2.007, 2.007, -4.257], [-2.007, 6.02, -4.257], [-2.007, 10.033, -4.257], [-6.02, 6.02, -4.257], [2.007, 8.027, -2.838], [-2.007, 4.013, -2.838], [-2.007, 8.027, -2.838], [-6.02, 4.013, -2.838], [-6.02, 8.027, -2.838], [-4.013, 8.027, -1.419], [0.0, 0.0, -1.419], [0.0, 4.013, -1.419], [0.0, 8.027, -1.419], [-4.013, 4.013, -1.419], [-4.013, 10.033, 0.0], [0.0, 2.007, 0.0], [0.0, 6.02, 0.0], [0.0, 10.033, 0.0], [-4.013, 6.02, 0.0], [-2.007, 6.02, 1.419], [-2.007, 10.033, 1.419], [-6.02, 6.02, 1.419], [2.007, 6.02, 1.419], [-2.007, 2.007, 1.419], [-2.007, 8.027, 2.838], [-6.02, 4.013, 2.838], [-6.02, 8.027, 2.838], [2.007, 8.027, 2.838], [-2.007, 4.013, 2.838], [0.0, 4.013, 4.257], [0.0, 8.027, 4.257], [-4.013, 4.013, 4.257], [-4.013, 8.027, 4.257], [0.0, 0.0, 4.257], [-0.028, 6.017, 5.724], [-0.012, 10.034, 5.649], [-3.943, 6.018, 5.693], [-4.108, 10.032, 5.681], [0.061, 2.009, 5.686], [-2.065, 10.03, 7.006], [-1.997, 1.996, 7.041], [-5.917, 6.056, 7.117], [-1.998, 5.97, 7.234], [1.939, 6.008, 7.21], [-5.997, 3.989, 8.442], [-2.028, 8.093, 8.511], [1.972, 8.088, 8.57], [-1.979, 3.873, 8.634], [-6.032, 8.002, 8.668], [-4.076, 3.372, 9.877], [0.048, 0.402, 9.858], [-0.064, 8.553, 9.93], [-3.968, 8.527, 9.951], [0.014, 3.145, 10.006], [-3.585, 10.442, 11.626], [-0.698, 9.994, 12.043], [-1.413, 4.352, 11.996], [-1.046, 7.146, 11.975], [1.38, 3.974, 12.109], [-4.219, 4.772, 12.023], [1.704, 6.782, 12.12], [-7.033, 5.15, 12.177], [-3.838, 7.499, 12.195], [-1.85, 1.543, 12.258], [-2.257, 8.859, 13.815], [-5.898, 3.474, 13.831], [-5.03, 9.233, 13.826], [3.414, 7.87, 13.854], [0.118, 5.568, 13.867], [0.476, 8.377, 13.876], [-3.072, 3.184, 13.876], [-2.569, 5.904, 13.848], [-0.236, 2.793, 13.909], [-5.467, 6.329, 13.889], [1.751, 6.769, 15.674], [1.374, 3.967, 15.679], [-7.07, 5.144, 15.668], [-3.463, 10.366, 15.698], [-1.056, 7.172, 15.686], [-1.445, 4.352, 15.718], [-1.85, 1.535, 15.667], [-3.844, 7.567, 15.599], [-4.258, 4.753, 15.665], [-0.651, 9.979, 15.686], [0.166, 5.571, 17.49], [-0.238, 2.731, 17.483], [3.361, 7.969, 17.492], [-5.051, 9.16, 17.485], [-2.68, 5.98, 17.481], [-3.065, 3.141, 17.491], [0.561, 8.372, 17.494], [-5.445, 6.367, 17.47], [-5.864, 3.56, 17.491], [-2.268, 8.76, 17.492], [1.765, 6.762, 19.311], [1.36, 3.955, 19.284], [-7.064, 5.164, 19.292], [-3.457, 10.376, 19.302], [-1.048, 7.159, 19.29], [-1.448, 4.353, 19.276], [-1.849, 1.547, 19.309], [-3.86, 7.566, 19.305], [-4.258, 4.76, 19.298], [-0.651, 9.973, 19.299], [0.149, 5.54, 21.109], [-0.221, 2.763, 21.116], [3.384, 7.986, 21.104], [-5.065, 9.149, 21.109], [-2.648, 5.964, 21.099], [-3.056, 3.158, 21.096], [0.533, 8.363, 21.106], [-5.478, 6.37, 21.113], [-5.866, 3.57, 21.103], [-2.248, 8.759, 21.107], [1.758, 6.751, 22.881], [1.382, 3.945, 22.973], [-7.065, 5.17, 22.964], [-3.449, 10.389, 22.886], [-1.068, 7.162, 22.942], [-1.454, 4.365, 22.905], [-1.86, 1.548, 22.887], [-3.85, 7.562, 22.93], [-4.258, 4.758, 22.898], [-0.645, 9.979, 22.917]]}, "structure_relaxed_in_r2scan": {"lattice_angstrom": [[4.013, 8.027, 0.0], [-8.027, 4.013, 0.0], [-0.857, 2.12, 38.533]], "species": ["Cu", "Cu", "Cu", "Cu", "Cu", "Cu", "Cu", "Cu", "Cu", "Cu", "Au", "Au", "Au", "Au", "Au", "Au", "Au", "Au", "Au", "Au", "Ge", "Ge", "Ge", "Ge", "Ge", "Ge", "Ge", "Ge", "Ge", "Ge", "Ge", "Ge", "Ge", "Ge", "Ge", "Ge", "Ge", "Ge", "Ge", "Ge", "Ge", "Ge", "Ge", "Ge", "Ge", "Ge", "Ge", "Ge", "Ge", "Ge", "Ge", "Ge", "Ge", "Ge", "Ge", "Ge", "Ge", "Ge", "Ge", "Ge", "Ge", "Ge", "Ge", "Ge", "Ge", "Ge", "Ge", "Ge", "Ge", "Ge", "Ge", "Ge", "Ge", "Ge", "Ge", "Ge", "Ge", "Ge", "Ge", "Ge", "Ge", "Ge", "Ge", "Ge", "Ge", "Ge", "Ge", "Ge", "Ge", "Ge", "Ge", "Ge", "Ge", "Ge", "Ge", "Au", "Au", "Au", "Au", "Au", "Au", "Au", "Au", "Au", "Au", "Cu", "Cu", "Cu", "Cu", "Cu", "Cu", "Cu", "Cu", "Cu", "Cu", "Au", "Au", "Au", "Au", "Au", "Au", "Au", "Au", "Au", "Au", "Cu", "Cu", "Cu", "Cu", "Cu", "Cu", "Cu", "Cu", "Cu", "Cu", "Au", "Au", "Au", "Au", "Au", "Au", "Au", "Au", "Au", "Au", "Cu", "Cu", "Cu", "Cu", "Cu", "Cu", "Cu", "Cu", "Cu", "Cu", "Au", "Au", "Au", "Au", "Au", "Au", "Au", "Au", "Au", "Au"], "cartesian_positions_angstrom": [[1.449, 6.203, -13.864], [-7.489, 4.66, -13.854], [1.012, 3.428, -13.833], [-1.468, 6.686, -13.842], [-3.849, 9.806, -13.844], [-0.933, 9.485, -13.817], [-4.151, 7.095, -13.818], [-4.448, 4.194, -13.76], [-2.193, 1.102, -13.792], [-1.885, 3.737, -13.728], [-2.258, 11.11, -12.193], [0.21, 7.834, -12.15], [-0.2, 5.014, -12.149], [-5.702, 5.851, -12.108], [2.983, 7.401, -12.022], [-0.542, 2.184, -11.993], [-5.393, 8.644, -11.933], [-2.975, 5.494, -11.916], [-2.612, 8.312, -11.975], [-3.43, 2.577, -11.608], [-1.419, 10.07, -10.038], [1.348, 6.034, -9.99], [-1.375, 5.949, -9.899], [-6.823, 6.018, -9.865], [-1.684, 2.046, -9.736], [-1.901, 8.042, -8.649], [-6.083, 3.993, -8.604], [1.887, 4.024, -8.584], [1.982, 7.973, -8.519], [-1.932, 4.067, -8.397], [-4.011, 8.021, -7.261], [-4.057, 4.082, -7.149], [-4.017, 11.928, -7.1], [0.0, 8.074, -7.065], [0.035, 4.017, -6.964], [-0.004, 10.096, -5.688], [-4.015, 6.067, -5.716], [-4.014, 9.953, -5.691], [0.002, 1.939, -5.674], [0.002, 6.06, -5.64], [2.007, 6.02, -4.257], [-2.007, 2.007, -4.257], [-2.007, 6.02, -4.257], [-2.007, 10.033, -4.257], [-6.02, 6.02, -4.257], [2.007, 8.027, -2.838], [-2.007, 4.013, -2.838], [-2.007, 8.027, -2.838], [-6.02, 4.013, -2.838], [-6.02, 8.027, -2.838], [-4.013, 8.027, -1.419], [0.0, 0.0, -1.419], [0.0, 4.013, -1.419], [0.0, 8.027, -1.419], [-4.013, 4.013, -1.419], [-4.013, 10.033, 0.0], [0.0, 2.007, 0.0], [0.0, 6.02, 0.0], [0.0, 10.033, 0.0], [-4.013, 6.02, 0.0], [-2.007, 6.02, 1.419], [-2.007, 10.033, 1.419], [-6.02, 6.02, 1.419], [2.007, 6.02, 1.419], [-2.007, 2.007, 1.419], [-2.007, 8.027, 2.838], [-6.02, 4.013, 2.838], [-6.02, 8.027, 2.838], [2.007, 8.027, 2.838], [-2.007, 4.013, 2.838], [0.0, 4.013, 4.257], [0.0, 8.027, 4.257], [-4.013, 4.013, 4.257], [-4.013, 8.027, 4.257], [0.0, 0.0, 4.257], [-0.027, 6.019, 5.714], [-0.011, 10.035, 5.655], [-3.945, 6.018, 5.684], [-4.1, 10.031, 5.677], [0.054, 2.008, 5.682], [-2.068, 10.024, 7.006], [-1.993, 1.995, 7.038], [-5.922, 6.054, 7.093], [-1.994, 5.978, 7.218], [1.939, 6.024, 7.19], [-6.001, 3.991, 8.424], [-2.015, 8.087, 8.519], [1.978, 8.098, 8.574], [-1.986, 3.88, 8.621], [-6.033, 8.011, 8.625], [-4.09, 3.387, 9.858], [0.066, 0.429, 9.834], [-0.053, 8.59, 9.93], [-3.981, 8.519, 9.928], [0.028, 3.168, 9.975], [-3.597, 10.441, 11.573], [-0.676, 10.011, 12.042], [-1.408, 4.344, 11.978], [-1.062, 7.145, 11.953], [1.391, 3.972, 12.09], [-4.213, 4.797, 11.997], [1.684, 6.777, 12.098], [-7.047, 5.142, 12.157], [-3.842, 7.519, 12.186], [-1.845, 1.53, 12.269], [-2.255, 8.87, 13.807], [-5.893, 3.487, 13.825], [-5.043, 9.233, 13.829], [3.42, 7.839, 13.844], [0.114, 5.568, 13.861], [0.461, 8.364, 13.866], [-3.064, 3.212, 13.867], [-2.57, 5.916, 13.847], [-0.225, 2.812, 13.902], [-5.474, 6.318, 13.889], [1.751, 6.765, 15.672], [1.37, 3.963, 15.695], [-7.074, 5.144, 15.665], [-3.461, 10.362, 15.7], [-1.056, 7.175, 15.697], [-1.442, 4.354, 15.725], [-1.855, 1.536, 15.644], [-3.847, 7.571, 15.608], [-4.256, 4.756, 15.672], [-0.647, 9.98, 15.677], [0.164, 5.57, 17.496], [-0.24, 2.719, 17.484], [3.357, 7.971, 17.482], [-5.056, 9.166, 17.489], [-2.68, 5.974, 17.481], [-3.058, 3.146, 17.482], [0.566, 8.374, 17.484], [-5.443, 6.367, 17.476], [-5.866, 3.558, 17.478], [-2.262, 8.762, 17.486], [1.76, 6.766, 19.302], [1.357, 3.953, 19.283], [-7.064, 5.157, 19.288], [-3.455, 10.375, 19.289], [-1.052, 7.161, 19.28], [-1.448, 4.347, 19.277], [-1.852, 1.544, 19.305], [-3.861, 7.565, 19.293], [-4.256, 4.756, 19.286], [-0.645, 9.975, 19.285], [0.147, 5.547, 21.101], [-0.224, 2.754, 21.105], [3.382, 7.979, 21.089], [-5.065, 9.146, 21.09], [-2.645, 5.965, 21.086], [-3.047, 3.148, 21.087], [0.523, 8.355, 21.097], [-5.478, 6.367, 21.095], [-5.858, 3.563, 21.089], [-2.246, 8.763, 21.094], [1.758, 6.744, 22.864], [1.376, 3.942, 22.944], [-7.059, 5.169, 22.946], [-3.45, 10.393, 22.858], [-1.073, 7.157, 22.934], [-1.452, 4.358, 22.886], [-1.861, 1.536, 22.874], [-3.851, 7.557, 22.904], [-4.253, 4.749, 22.866], [-0.642, 9.972, 22.915]]}}, {"contact_face": "(001)", "contact_strains_percent": [3.6, 3.6], "area_angstrom2": 80.5, "formula": "Au45Cu36Ge90", "electron_barrier_eV": 0.7, "hole_barrier_eV": -0.04, "interface_energy_J_per_m2": 0.78, "k_mesh": [4, 4, 1], "largest_force_eV_per_angstrom": 0.044, "relaxation_settled": true, "thickest_mixed_layer_angstrom": 0.0, "contact_atoms": 81, "contact_atoms_over_3.6_angstrom_from_the_semiconductors": 59, "structure_from_the_learned_potential": {"lattice_angstrom": [[4.013, 8.027, 0.0], [-8.027, 4.013, 0.0], [-4.027, 0.696, 41.3]], "species": ["Au", "Au", "Au", "Au", "Au", "Au", "Au", "Au", "Au", "Cu", "Cu", "Cu", "Cu", "Cu", "Cu", "Cu", "Cu", "Cu", "Au", "Au", "Au", "Au", "Au", "Au", "Au", "Au", "Au", "Ge", "Ge", "Ge", "Ge", "Ge", "Ge", "Ge", "Ge", "Ge", "Ge", "Ge", "Ge", "Ge", "Ge", "Ge", "Ge", "Ge", "Ge", "Ge", "Ge", "Ge", "Ge", "Ge", "Ge", "Ge", "Ge", "Ge", "Ge", "Ge", "Ge", "Ge", "Ge", "Ge", "Ge", "Ge", "Ge", "Ge", "Ge", "Ge", "Ge", "Ge", "Ge", "Ge", "Ge", "Ge", "Ge", "Ge", "Ge", "Ge", "Ge", "Ge", "Ge", "Ge", "Ge", "Ge", "Ge", "Ge", "Ge", "Ge", "Ge", "Ge", "Ge", "Ge", "Ge", "Ge", "Ge", "Ge", "Ge", "Ge", "Ge", "Ge", "Ge", "Ge", "Ge", "Ge", "Ge", "Ge", "Ge", "Ge", "Ge", "Ge", "Ge", "Ge", "Ge", "Ge", "Ge", "Ge", "Ge", "Ge", "Ge", "Au", "Au", "Au", "Au", "Au", "Au", "Au", "Au", "Au", "Cu", "Cu", "Cu", "Cu", "Cu", "Cu", "Cu", "Cu", "Cu", "Au", "Au", "Au", "Au", "Au", "Au", "Au", "Au", "Au", "Cu", "Cu", "Cu", "Cu", "Cu", "Cu", "Cu", "Cu", "Cu", "Au", "Au", "Au", "Au", "Au", "Au", "Au", "Au", "Au", "Cu", "Cu", "Cu", "Cu", "Cu", "Cu", "Cu", "Cu", "Cu"], "cartesian_positions_angstrom": [[0.01, 6.006, -18.156], [-5.331, 8.653, -18.134], [-1.332, 3.37, -18.121], [-2.692, 7.382, -18.129], [1.351, 8.647, -18.13], [-6.647, 6.021, -18.081], [-1.373, 10.011, -18.089], [-4.017, 11.323, -18.067], [-4.002, 4.712, -18.053], [-3.296, 2.631, -16.526], [-0.707, 1.358, -16.521], [-0.685, 8.0, -16.518], [0.698, 4.016, -16.506], [-6.019, 4.001, -16.502], [-2.004, 5.448, -16.483], [2.021, 6.57, -16.483], [-4.57, 6.801, -16.342], [-3.458, 9.236, -16.347], [-1.324, 10.063, -14.958], [-6.695, 5.965, -14.948], [0.005, 6.014, -14.94], [-3.94, 4.664, -14.932], [-4.075, 11.368, -14.926], [1.375, 8.679, -14.862], [-1.366, 3.341, -14.857], [-2.455, 7.416, -14.561], [-5.562, 8.623, -14.554], [-0.315, 8.068, -13.034], [0.334, 3.982, -13.034], [-4.001, 8.03, -12.707], [-7.266, 4.007, -12.671], [-4.737, 4.032, -12.664], [0.006, 6.025, -11.567], [0.111, 2.046, -11.443], [-0.091, 10.004, -11.44], [-3.91, 10.058, -11.322], [-4.097, 6.01, -11.314], [-1.998, 2.011, -10.111], [-1.98, 5.976, -10.043], [1.996, 6.075, -10.049], [-1.966, 9.989, -9.847], [-6.045, 6.078, -9.846], [2.014, 8.066, -8.598], [-2.003, 3.983, -8.597], [2.003, 4.105, -8.519], [-1.996, 7.949, -8.518], [-6.017, 4.02, -8.485], [0.023, 8.018, -7.123], [-0.015, 4.032, -7.122], [3.995, 8.033, -7.11], [-3.989, 4.014, -7.111], [-4.011, 8.03, -7.102], [0.004, 10.028, -5.689], [-4.012, 6.02, -5.681], [-4.012, 10.04, -5.681], [-0.001, 2.019, -5.689], [0.001, 6.025, -5.681], [2.007, 6.02, -4.257], [-2.007, 2.007, -4.257], [-2.007, 6.02, -4.257], [-2.007, 10.033, -4.257], [-6.02, 6.02, -4.257], [2.007, 8.027, -2.838], [-2.007, 4.013, -2.838], [-2.007, 8.027, -2.838], [-6.02, 4.013, -2.838], [-6.02, 8.027, -2.838], [-4.013, 8.027, -1.419], [0.0, 0.0, -1.419], [0.0, 4.013, -1.419], [0.0, 8.027, -1.419], [-4.013, 4.013, -1.419], [-4.013, 10.033, 0.0], [0.0, 2.007, 0.0], [0.0, 6.02, 0.0], [0.0, 10.033, 0.0], [-4.013, 6.02, 0.0], [-2.007, 6.02, 1.419], [-2.007, 10.033, 1.419], [-6.02, 6.02, 1.419], [2.007, 6.02, 1.419], [-2.007, 2.007, 1.419], [-2.007, 8.027, 2.838], [-6.02, 4.013, 2.838], [-6.02, 8.027, 2.838], [2.007, 8.027, 2.838], [-2.007, 4.013, 2.838], [0.0, 4.013, 4.257], [0.0, 8.027, 4.257], [-4.013, 4.013, 4.257], [-4.013, 8.027, 4.257], [0.0, 0.0, 4.257], [-0.023, 6.025, 5.69], [0.015, 10.028, 5.691], [-3.996, 6.02, 5.686], [-4.016, 10.033, 5.68], [-0.024, 2.006, 5.685], [-6.025, 6.018, 7.061], [1.992, 6.104, 7.091], [-2.002, 9.943, 7.092], [-2.011, 2.04, 7.168], [-2.01, 5.983, 7.169], [-5.994, 3.956, 8.42], [1.969, 4.064, 8.419], [1.982, 8.075, 8.616], [-1.994, 7.972, 8.622], [-2.01, 4.011, 8.684], [-7.943, 4.021, 9.89], [-4.115, 8.0, 9.894], [-4.121, 3.973, 10.012], [0.098, 4.042, 10.015], [-0.005, 8.024, 10.139], [0.731, 1.982, 11.236], [-4.768, 6.022, 11.239], [-4.031, 10.026, 11.281], [-0.334, 10.067, 11.605], [0.32, 5.981, 11.603], [-2.469, 9.439, 13.126], [2.451, 6.633, 13.134], [-2.654, 2.681, 13.426], [-1.38, 5.37, 13.427], [-3.952, 6.695, 13.493], [-0.076, 1.359, 13.503], [-0.008, 8.036, 13.51], [1.318, 3.988, 13.522], [-5.352, 4.073, 13.522], [-3.465, 11.258, 14.909], [-4.58, 8.819, 14.921], [2.001, 8.601, 15.051], [-2.022, 7.473, 15.054], [-6.023, 6.042, 15.071], [-0.703, 10.033, 15.076], [0.677, 6.048, 15.088], [-0.722, 3.394, 15.093], [-3.308, 4.666, 15.091], [-0.014, 1.312, 16.62], [-4.013, 6.74, 16.641], [-5.397, 4.018, 16.649], [1.367, 4.04, 16.663], [2.688, 6.67, 16.699], [-2.699, 9.411, 16.701], [-2.684, 2.655, 16.693], [-1.354, 5.402, 16.705], [-0.013, 8.046, 16.727], [-3.392, 4.696, 18.277], [-0.653, 3.34, 18.266], [-6.032, 6.025, 18.278], [-0.69, 10.07, 18.316], [2.023, 8.697, 18.313], [-3.356, 11.4, 18.332], [-2.038, 7.396, 18.333], [0.67, 6.033, 18.313], [-4.674, 8.701, 18.341], [-4.03, 6.69, 19.936], [-1.356, 5.349, 19.899], [1.328, 4.024, 19.918], [-5.368, 4.029, 19.956], [-2.678, 2.691, 19.916], [-0.008, 1.353, 19.937], [-2.675, 9.399, 19.973], [-0.0, 8.059, 19.935], [2.67, 6.711, 19.953], [-3.343, 4.678, 21.554], [-0.675, 3.346, 21.537], [-6.052, 6.05, 21.558], [-0.642, 10.05, 21.596], [1.999, 8.72, 21.594], [-3.378, 11.404, 21.609], [-1.993, 7.352, 21.538], [0.644, 6.047, 21.529], [-4.701, 8.716, 21.56]]}, "structure_relaxed_in_r2scan": {"lattice_angstrom": [[4.013, 8.027, 0.0], [-8.027, 4.013, 0.0], [-4.017, 0.688, 41.308]], "species": ["Au", "Au", "Au", "Au", "Au", "Au", "Au", "Au", "Au", "Cu", "Cu", "Cu", "Cu", "Cu", "Cu", "Cu", "Cu", "Cu", "Au", "Au", "Au", "Au", "Au", "Au", "Au", "Au", "Au", "Ge", "Ge", "Ge", "Ge", "Ge", "Ge", "Ge", "Ge", "Ge", "Ge", "Ge", "Ge", "Ge", "Ge", "Ge", "Ge", "Ge", "Ge", "Ge", "Ge", "Ge", "Ge", "Ge", "Ge", "Ge", "Ge", "Ge", "Ge", "Ge", "Ge", "Ge", "Ge", "Ge", "Ge", "Ge", "Ge", "Ge", "Ge", "Ge", "Ge", "Ge", "Ge", "Ge", "Ge", "Ge", "Ge", "Ge", "Ge", "Ge", "Ge", "Ge", "Ge", "Ge", "Ge", "Ge", "Ge", "Ge", "Ge", "Ge", "Ge", "Ge", "Ge", "Ge", "Ge", "Ge", "Ge", "Ge", "Ge", "Ge", "Ge", "Ge", "Ge", "Ge", "Ge", "Ge", "Ge", "Ge", "Ge", "Ge", "Ge", "Ge", "Ge", "Ge", "Ge", "Ge", "Ge", "Ge", "Ge", "Ge", "Ge", "Au", "Au", "Au", "Au", "Au", "Au", "Au", "Au", "Au", "Cu", "Cu", "Cu", "Cu", "Cu", "Cu", "Cu", "Cu", "Cu", "Au", "Au", "Au", "Au", "Au", "Au", "Au", "Au", "Au", "Cu", "Cu", "Cu", "Cu", "Cu", "Cu", "Cu", "Cu", "Cu", "Au", "Au", "Au", "Au", "Au", "Au", "Au", "Au", "Au", "Cu", "Cu", "Cu", "Cu", "Cu", "Cu", "Cu", "Cu", "Cu"], "cartesian_positions_angstrom": [[0.01, 6.01, -18.132], [-5.328, 8.651, -18.124], [-1.346, 3.385, -18.113], [-2.702, 7.402, -18.122], [1.357, 8.638, -18.145], [-6.645, 6.025, -18.028], [-1.387, 10.013, -18.05], [-4.031, 11.332, -18.056], [-4.003, 4.716, -18.026], [-3.271, 2.607, -16.492], [-0.746, 1.372, -16.493], [-0.678, 8.019, -16.495], [0.694, 4.016, -16.483], [-6.027, 3.998, -16.481], [-2.022, 5.475, -16.466], [2.037, 6.564, -16.459], [-4.542, 6.816, -16.298], [-3.489, 9.236, -16.299], [-1.33, 10.08, -14.944], [-6.695, 5.951, -14.937], [0.003, 6.02, -14.952], [-3.932, 4.667, -14.909], [-4.086, 11.376, -14.897], [1.369, 8.67, -14.796], [-1.355, 3.358, -14.81], [-2.444, 7.432, -14.516], [-5.585, 8.61, -14.509], [-0.337, 8.02, -12.985], [0.341, 4.006, -12.982], [-4.01, 8.027, -12.677], [-7.265, 4.027, -12.655], [-4.749, 4.008, -12.657], [0.006, 6.016, -11.502], [0.099, 2.048, -11.426], [-0.086, 9.99, -11.435], [-3.918, 10.066, -11.321], [-4.094, 5.993, -11.316], [-2.002, 2.005, -10.084], [-1.994, 5.974, -10.017], [2.007, 6.068, -10.02], [-1.971, 9.983, -9.849], [-6.042, 6.069, -9.845], [2.014, 8.057, -8.582], [-2.008, 3.982, -8.583], [2.005, 4.089, -8.513], [-1.996, 7.954, -8.513], [-6.015, 4.013, -8.487], [0.022, 8.018, -7.116], [-0.016, 4.022, -7.118], [3.998, 8.028, -7.108], [-3.991, 4.012, -7.106], [-4.01, 8.027, -7.098], [0.002, 10.028, -5.687], [-4.012, 6.019, -5.68], [-4.012, 10.036, -5.68], [-0.0, 2.013, -5.688], [0.0, 6.02, -5.682], [2.007, 6.02, -4.257], [-2.007, 2.007, -4.257], [-2.007, 6.02, -4.257], [-2.007, 10.033, -4.257], [-6.02, 6.02, -4.257], [2.007, 8.027, -2.838], [-2.007, 4.013, -2.838], [-2.007, 8.027, -2.838], [-6.02, 4.013, -2.838], [-6.02, 8.027, -2.838], [-4.013, 8.027, -1.419], [0.0, 0.0, -1.419], [0.0, 4.013, -1.419], [0.0, 8.027, -1.419], [-4.013, 4.013, -1.419], [-4.013, 10.033, 0.0], [0.0, 2.007, 0.0], [0.0, 6.02, 0.0], [0.0, 10.033, 0.0], [-4.013, 6.02, 0.0], [-2.007, 6.02, 1.419], [-2.007, 10.033, 1.419], [-6.02, 6.02, 1.419], [2.007, 6.02, 1.419], [-2.007, 2.007, 1.419], [-2.007, 8.027, 2.838], [-6.02, 4.013, 2.838], [-6.02, 8.027, 2.838], [2.007, 8.027, 2.838], [-2.007, 4.013, 2.838], [0.0, 4.013, 4.257], [0.0, 8.027, 4.257], [-4.013, 4.013, 4.257], [-4.013, 8.027, 4.257], [0.0, 0.0, 4.257], [-0.021, 6.026, 5.688], [0.015, 10.027, 5.689], [-3.998, 6.02, 5.682], [-4.017, 10.034, 5.674], [-0.022, 2.008, 5.681], [-6.024, 6.022, 7.061], [1.995, 6.095, 7.085], [-2.004, 9.958, 7.086], [-2.008, 2.041, 7.154], [-2.013, 5.989, 7.153], [-5.999, 3.965, 8.418], [1.97, 4.066, 8.421], [1.991, 8.075, 8.588], [-2.006, 7.979, 8.591], [-2.013, 4.016, 8.656], [-7.949, 4.042, 9.886], [-4.109, 7.996, 9.892], [-4.114, 3.972, 9.998], [0.084, 4.056, 10.005], [-0.008, 8.032, 10.074], [0.732, 2.013, 11.226], [-4.778, 6.008, 11.224], [-4.022, 10.035, 11.246], [-0.346, 10.04, 11.552], [0.334, 6.027, 11.554], [-2.449, 9.451, 13.08], [2.438, 6.618, 13.085], [-2.665, 2.666, 13.38], [-1.377, 5.38, 13.361], [-3.946, 6.689, 13.467], [-0.088, 1.358, 13.478], [-0.01, 8.03, 13.52], [1.32, 3.971, 13.51], [-5.354, 4.087, 13.507], [-3.496, 11.246, 14.864], [-4.55, 8.825, 14.87], [2.015, 8.576, 15.033], [-2.042, 7.483, 15.029], [-6.02, 6.044, 15.048], [-0.701, 10.035, 15.051], [0.667, 6.031, 15.063], [-0.75, 3.419, 15.06], [-3.273, 4.653, 15.062], [-0.018, 1.31, 16.592], [-4.004, 6.733, 16.625], [-5.404, 4.014, 16.594], [1.376, 4.039, 16.62], [2.692, 6.65, 16.689], [-2.707, 9.414, 16.689], [-2.676, 2.641, 16.681], [-1.365, 5.412, 16.715], [-0.018, 8.042, 16.7], [-3.43, 4.677, 18.269], [-0.627, 3.337, 18.252], [-6.033, 6.016, 18.254], [-0.701, 10.084, 18.297], [2.031, 8.68, 18.296], [-3.343, 11.404, 18.327], [-2.042, 7.418, 18.343], [0.678, 6.025, 18.302], [-4.663, 8.693, 18.346], [-4.037, 6.679, 19.948], [-1.363, 5.335, 19.874], [1.335, 4.016, 19.915], [-5.376, 4.032, 19.981], [-2.667, 2.682, 19.895], [-0.007, 1.35, 19.939], [-2.666, 9.407, 20.001], [0.009, 8.064, 19.927], [2.664, 6.712, 19.96], [-3.328, 4.659, 21.577], [-0.684, 3.338, 21.547], [-6.056, 6.062, 21.579], [-0.599, 10.063, 21.607], [2.004, 8.724, 21.623], [-3.4, 11.402, 21.626], [-1.985, 7.324, 21.532], [0.636, 6.05, 21.529], [-4.705, 8.717, 21.575]]}}], "notes_on_the_results": {"notes": ["at hole barriers under 0.02 eV the Fermi level is inside r²SCAN's own valence band, whose holes may hold the barrier up", "the search could add or remove atoms at the chemical potentials given, as if from a reservoir, and the interface energy includes what that gained; had the two crystals been their only source, with pure elements left over, the same cells would give 0.76 J/m², or less if those elements reacted in turn"]}, "run_times": ["structure search with the learned potential PET-MAD, 7 runs (97 to 171 atoms): 473 to 850 s each on 16 vCPUs (AMD EPYC).", "r²SCAN relaxation in our DFT code, 4 runs (132 to 171 atoms): 180 to 302 s each on 16 vCPUs (AMD EPYC, Intel Xeon).", "r²SCAN single point in our DFT code (132 atoms): 1,083 s on 16 vCPUs (AMD EPYC).", "r²SCAN single point in our DFT code (132 atoms): 290 s on 16 vCPUs (AMD EPYC).", "r²SCAN single point in our DFT code, 2 runs (165 to 171 atoms): 253 to 264 s each on 60 vCPUs (AMD EPYC)."]}